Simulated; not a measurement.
{"formula": "CuAlAsO", "space_group": "P4/nmm", "property": "Bader charges", "method": {"name": "r²SCAN, with Bader's analysis of the density", "program": "our DFT code", "known_error": "In our tests on over 100 crystals, our DFT code's and VASP's mean charges of an element differed by 0.01 e in the median, and by about 0.3 e at most, in perchlorates, where our DFT code's match a calculation with all the electrons."}, "notes": ["A Bader charge is not an oxidation state: in a salt it's usually smaller, and in an alloy it also counts how the atoms share the space.", "Our own script averages the atoms' charges, and gives any maximum of the density on a bond between two like atoms of a non-metal or metalloid to those atoms.", "Electrons between the atoms, as in an electride, count as an atom's unless the density has a maximum there."], "values": {"mean_charges_e": {"Cu": 0.17, "Al": 2.3, "As": -0.69, "O": -1.78}, "mean_basin_volumes_Å3": {"Cu": 11.9, "Al": 6.2, "As": 23.7, "O": 12.4}}, "structure": {"origin_choice": 2, "cell": {"a": 3.447, "c": 9.11}, "sites": [["Cu", "2a", 0.75, 0.25, 0], ["Al", "2c", 0.25, 0.25, 0.4102], ["As", "2c", 0.25, 0.25, 0.8041], ["O", "2b", 0.75, 0.25, 0.5]], "relaxed_in": "r²SCAN", "starting_structure": "a calculated one from the Open Quantum Materials Database"}, "ground_state": {"method": "r²SCAN", "program": "our DFT code", "energy_above_hull_meV_per_atom": 416, "magnetic_order": "none"}, "run_times": {"this_property": ["Our DFT code, r²SCAN single point with Bader charges (8 atoms, 784 k-points): 13 s on 4 vCPUs (AMD EPYC)."]}}